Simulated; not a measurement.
{"material": "amorphous Ta₂O₅ on monolayer MoS₂", "family": "amorphous insulators on monolayer channels", "design": {"channel": "MoS2", "host": "Ta", "guest": null, "share": 0.1, "nitrogen": 0}, "what": "one periodic stack of amorphous Ta₂O₅ and monolayer MoS₂, with two interfaces", "formula": "Mo12Ta30H8O79S24", "method": "A stack is periodic, with one perfect trigonal prismatic sheet of 12 formula units between the two faces of a film of the insulator. The film was melted and quenched alone by the learned potential PET-MAD, with every mass set to 25 u, and four hydrogens on each face, which extra anions balance (two H₂O in an oxide). Restraints kept it within 21 Å, the anions apart, and each hydrogen on an anion near its face. That potential, with D3's dispersion, laid the sheet on the film and set the stack's height. Then r²SCAN+rVV10 relaxed its atoms for up to about eight steps at Γ, and r²SCAN at one other k-point lined up the sheet and the film's middle by the potentials at their atoms. The insulator's edges are medians over 6 cells of the glass alone, which PET-MAD quenched and r²SCAN relaxed. They are from PBE0 with 1/ε∞ of exact exchange, in one snapshot of PET-MAD's zero-point and 300 K vibrations. The sheet is cut from the 2H crystal, as r²SCAN+rVV10 relaxes that. Its edges are the free sheet's in HSE06, each moved as spin–orbit coupling moves r²SCAN's. The code is our DFT code, but for the crystal, the spin–orbit shifts and the glass's ε∞, which are VASP's.", "check_against_measurements": {"summary": "This method failed its check, against 20 barriers for holes by photoemission on MoS₂ and WS₂ of one or more layers. A change of insulator was 1.31 eV off (root mean square), where 0.5 was allowed and predicting no change gives 1.28. The values were 1.0 eV off, and the worst, one each of TiO₂ and ZnO, 2.5 eV. Three changes of channel on silica were 0.95 eV off, against 0.57. Six conduction edges by internal photoemission were from 0.4 eV too low to 1.4 eV too high. These figures are from before hydrogen was tethered to the anions in the melt. The channel's gap, which the barrier for electrons subtracts, is unchecked, as are the density, the permittivity and the bonds.", "properties": {}}, "caveats": ["The barriers rest on the dipoles of the film's faces, which the potential and the assumed amount of hydrogen set, and the standard errors leave that out. The potential feels no long-range field, and nothing keeps a film unpolarised. So a stack's barriers are for the film's middle, between faces whose own can differ by 2 eV. An insulator that is grown on a sheet may meet it quite differently, and its screening of the sheet's gap isn't included.", "A stack has a gap if r²SCAN gives it over 0.3 eV at its one k-point. The others are averaged in, and the mean is unsound if they are the majority.", "By our own rule, a cell is partly crystallised if its cations' strongest Bragg peak is over half a perfect crystal's. Glassy ones have 0.15 to 0.4 of it, and some lie between.", "The hybrid's gaps of these glasses can miss those of real films by about 2 eV either way. Silica's is 9.9 eV against a measured 8.9 (Afanas'ev and Stesmans, 2000).", "The quick quench leaves defects in some films, such as molecules of water, or silicon with under four anions."], "this_stack": {"electron_barrier_ev": 1.055, "hole_barrier_ev": 2.536, "r2scan_gap_at_one_k_point_ev": 2.137}, "mean_of_all_stacks": {"electron_barrier_ev": 1.16, "hole_barrier_ev": 2.431, "percent_with_a_gap": 100.0}, "partly_crystallised": false, "strongest_bragg_peak_of_the_cations": 0.415, "closest_pair_across_without_hydrogen": {"atoms": "S–O", "angstrom": 3.12}, "hydrogens_on_no_anion": 0, "oxygens_with_two_or_more_hydrogens": 1, "quench_ps": 13.8, "structure_from_learned_potential": {"lattice_angstrom": [[11.0, 0.0, 0.0], [-5.5, 9.526, 0.0], [0.0, 0.0, 25.77]], "sites_fractional": [["Mo", 0.164, 0.6743, 0.0716], ["S", 0.8304, 0.3419, 0.0103], ["S", 0.8313, 0.3414, 0.1305], ["Mo", 0.3309, 0.0076, 0.0719], ["S", 0.9974, 0.6764, 0.012], ["S", 0.9966, 0.6732, 0.1325], ["Mo", 0.1646, 0.1752, 0.0718], ["S", 0.831, 0.8405, 0.0117], ["S", 0.8291, 0.8409, 0.1325], ["Mo", 0.3309, 0.5083, 0.0713], ["S", 0.9978, 0.1738, 0.0109], ["S", 0.9973, 0.1772, 0.1309], ["Mo", 0.4972, 0.8405, 0.0717], ["S", 0.1655, 0.5095, 0.0106], ["S", 0.1636, 0.5073, 0.1315], ["Mo", 0.4972, 0.3414, 0.0711], ["S", 0.1635, 0.0069, 0.0128], ["S", 0.1647, 0.0088, 0.1327], ["Mo", 0.6633, 0.6741, 0.0717], ["S", 0.3304, 0.3412, 0.0111], ["S", 0.3316, 0.3424, 0.1317], ["Mo", 0.8306, 0.0075, 0.0715], ["S", 0.4975, 0.6749, 0.0113], ["S", 0.4968, 0.6742, 0.132], ["Mo", 0.6634, 0.1744, 0.0707], ["S", 0.3309, 0.841, 0.0115], ["S", 0.331, 0.841, 0.1322], ["Mo", 0.8301, 0.5082, 0.0713], ["S", 0.496, 0.174, 0.0109], ["S", 0.4975, 0.1758, 0.1312], ["Mo", 0.9966, 0.8407, 0.0728], ["S", 0.6636, 0.5085, 0.011], ["S", 0.6633, 0.5073, 0.1316], ["Mo", 0.9982, 0.3424, 0.0703], ["S", 0.6636, 0.0065, 0.0111], ["S", 0.664, 0.0086, 0.1316], ["Ta", 0.4823, 0.2702, 0.6832], ["Ta", 0.6208, 0.7368, 0.4445], ["O", 0.014, 0.0039, 0.454], ["Ta", 0.478, 0.5482, 0.6785], ["O", 0.1835, 0.9985, 0.3726], ["Ta", 0.8889, 0.1218, 0.4428], ["O", 0.8498, 0.7267, 0.6279], ["O", 0.5387, 0.1953, 0.6332], ["O", 0.2983, 0.4503, 0.3882], ["Ta", 0.9331, 0.4789, 0.5968], ["O", 0.4187, 0.3328, 0.5433], ["O", 0.9333, 0.8486, 0.7212], ["O", 0.398, 0.3959, 0.7377], ["O", 0.9946, 0.4792, 0.806], ["O", 0.9754, 0.0671, 0.2388], ["O", 0.5219, 0.0169, 0.3038], ["O", 0.24, 0.4435, 0.5194], ["O", 0.8275, 0.5136, 0.4393], ["Ta", 0.4428, 0.3759, 0.3856], ["O", 0.8436, 0.393, 0.3519], ["O", 0.8844, 0.0372, 0.6558], ["O", 0.0324, 0.7497, 0.4001], ["O", 0.3851, 0.0405, 0.4471], ["O", 0.1506, 0.8387, 0.4813], ["O", 0.6566, 0.2129, 0.2343], ["O", 0.7546, 0.4756, 0.5755], ["O", 0.2095, 0.3317, 0.8209], ["O", 0.4124, 0.667, 0.7039], ["O", 0.9158, 0.0437, 0.373], ["O", 0.8608, 0.1807, 0.3011], ["O", 0.9272, 0.4475, 0.2448], ["O", 0.709, 0.1886, 0.8178], ["Ta", 0.9497, 0.471, 0.7338], ["O", 0.4098, 0.833, 0.613], ["O", 0.6073, 0.0373, 0.6801], ["O", 0.7063, 0.034, 0.5814], ["O", 0.7557, 0.4453, 0.8747], ["O", 0.9438, 0.7678, 0.8473], ["O", 0.5685, 0.5492, 0.4095], ["O", 0.6695, 0.8928, 0.2803], ["O", 0.0577, 0.3087, 0.4346], ["O", 0.9764, 0.5084, 0.5248], ["O", 0.4784, 0.9544, 0.776], ["O", 0.5757, 0.5959, 0.6109], ["Ta", 0.722, 0.3309, 0.4101], ["O", 0.135, 0.514, 0.3402], ["O", 0.6117, 0.2908, 0.4755], ["O", 0.4782, 0.0781, 0.5481], ["O", 0.2926, 0.1155, 0.7074], ["O", 0.3917, 0.665, 0.2875], ["O", 0.8294, 0.2818, 0.7237], ["O", 0.3848, 0.3834, 0.3146], ["Ta", 0.9677, 0.8846, 0.3811], ["Ta", 0.9107, 0.1209, 0.5854], ["Ta", 0.4934, 0.8413, 0.3237], ["O", 0.9359, 0.9651, 0.5624], ["O", 0.4203, 0.6492, 0.4568], ["Ta", 0.2792, 0.6857, 0.6599], ["Ta", 0.7331, 0.6322, 0.5697], ["O", 0.5839, 0.8145, 0.378], ["O", 0.1227, 0.6157, 0.6117], ["O", 0.9189, 0.1675, 0.5144], ["O", 0.2942, 0.1162, 0.8047], ["O", 0.2798, 0.8447, 0.6973], ["O", 0.3372, 0.8257, 0.3667], ["Ta", 0.0511, 0.9385, 0.5151], ["O", 0.7321, 0.9345, 0.4615], ["Ta", 0.3369, 0.9834, 0.7496], ["O", 0.9139, 0.8647, 0.3121], ["O", 0.9226, 0.7255, 0.524], ["Ta", 0.2417, 0.2374, 0.7672], ["Ta", 0.0998, 0.9425, 0.8324], ["Ta", 0.2754, 0.478, 0.3118], ["O", 0.1848, 0.8561, 0.794], ["Ta", 0.9666, 0.3838, 0.3011], ["Ta", 0.8555, 0.0074, 0.2972], ["O", 0.0486, 0.6172, 0.9004], ["O", 0.0955, 0.202, 0.7201], ["O", 0.1295, 0.544, 0.708], ["O", 0.87, 0.5887, 0.7593], ["O", 0.9117, 0.3051, 0.6069], ["O", 0.6301, 0.4603, 0.6887], ["O", 0.3208, 0.533, 0.6254], ["O", 0.0338, 0.043, 0.7955], ["Ta", 0.9351, 0.584, 0.8491], ["Ta", 0.2956, 0.3782, 0.5788], ["O", 0.8921, 0.5313, 0.6676], ["Ta", 0.6647, 0.1026, 0.7518], ["O", 0.8007, 0.7666, 0.4132], ["O", 0.776, 0.0105, 0.7574], ["O", 0.1592, 0.0165, 0.8992], ["Ta", 0.8099, 0.6563, 0.6981], ["Ta", 0.9281, 0.0184, 0.723], ["O", 0.7639, 0.1835, 0.4227], ["O", 0.3551, 0.263, 0.4426], ["Ta", 0.4294, 0.1851, 0.5018], ["O", 0.6597, 0.6754, 0.5103], ["O", 0.6565, 0.6868, 0.7095], ["O", 0.1321, 0.3571, 0.2685], ["O", 0.1459, 0.6083, 0.4464], ["O", 0.2266, 0.0715, 0.5339], ["Ta", 0.9962, 0.6375, 0.4717], ["O", 0.5289, 0.1838, 0.7405], ["Ta", 0.5465, 0.0244, 0.6087], ["O", 0.3822, 0.348, 0.6439], ["O", 0.5656, 0.3014, 0.3713], ["Ta", 0.224, 0.4911, 0.4502], ["Ta", 0.2462, 0.8953, 0.4087], ["O", 0.1185, 0.2342, 0.5938], ["H", 0.5801, 0.0987, 0.281], ["H", 0.7425, 0.3045, 0.2374], ["H", 0.6836, 0.1607, 0.2116], ["H", 0.0406, 0.1678, 0.2365], ["H", 0.7387, 0.4214, 0.9109], ["H", 0.2423, 0.1045, 0.9065], ["H", 0.7107, 0.2628, 0.8383], ["H", 0.1504, 0.3716, 0.8274]]}, "structure_after_r2scan": {"lattice_angstrom": [[11.0, 0.0, 0.0], [-5.5, 9.526, 0.0], [0.0, 0.0, 25.77]], "sites_fractional": [["Mo", 0.1427, 0.7168, 0.0758], ["S", 0.8097, 0.3845, 0.0144], ["S", 0.8096, 0.3841, 0.1354], ["Mo", 0.3099, 0.0503, 0.0757], ["S", 0.9767, 0.7181, 0.0152], ["S", 0.9761, 0.7166, 0.1366], ["Mo", 0.1432, 0.2177, 0.0764], ["S", 0.8101, 0.8839, 0.0154], ["S", 0.8091, 0.8833, 0.1366], ["Mo", 0.3095, 0.5506, 0.076], ["S", 0.977, 0.2169, 0.0153], ["S", 0.9759, 0.2186, 0.1363], ["Mo", 0.476, 0.8835, 0.0758], ["S", 0.1439, 0.5509, 0.0151], ["S", 0.1423, 0.55, 0.1366], ["Mo", 0.4763, 0.3838, 0.0757], ["S", 0.1427, 0.0514, 0.0161], ["S", 0.1441, 0.0504, 0.1366], ["Mo", 0.6429, 0.7172, 0.0758], ["S", 0.309, 0.3837, 0.0155], ["S", 0.3105, 0.3843, 0.1368], ["Mo", 0.8101, 0.0506, 0.0759], ["S", 0.476, 0.7169, 0.0153], ["S", 0.4764, 0.7172, 0.1366], ["Mo", 0.6429, 0.2173, 0.0751], ["S", 0.3094, 0.8832, 0.0151], ["S", 0.3095, 0.8835, 0.1364], ["Mo", 0.8098, 0.5511, 0.0755], ["S", 0.4758, 0.2171, 0.0148], ["S", 0.4765, 0.2172, 0.136], ["Mo", 0.9763, 0.8836, 0.0762], ["S", 0.6428, 0.5509, 0.015], ["S", 0.6432, 0.5504, 0.1363], ["Mo", 0.9766, 0.3844, 0.0753], ["S", 0.6432, 0.0498, 0.0151], ["S", 0.6431, 0.0509, 0.1361], ["Ta", 0.4843, 0.2517, 0.6808], ["Ta", 0.6291, 0.7252, 0.4426], ["O", 0.0206, 0.9905, 0.452], ["Ta", 0.4787, 0.5278, 0.6765], ["O", 0.1886, 0.9819, 0.3699], ["Ta", 0.8969, 0.1092, 0.4404], ["O", 0.85, 0.7089, 0.6252], ["O", 0.5388, 0.1754, 0.6306], ["O", 0.3061, 0.432, 0.3857], ["Ta", 0.9391, 0.4636, 0.5944], ["O", 0.4281, 0.3188, 0.5406], ["O", 0.9354, 0.8304, 0.718], ["O", 0.401, 0.3767, 0.735], ["O", 0.998, 0.4672, 0.8042], ["O", 0.9893, 0.064, 0.2371], ["O", 0.5512, 0.0251, 0.314], ["O", 0.2491, 0.4276, 0.515], ["O", 0.8302, 0.5006, 0.4396], ["Ta", 0.4537, 0.3646, 0.3828], ["O", 0.8641, 0.3866, 0.3548], ["O", 0.8939, 0.0247, 0.6541], ["O", 0.0359, 0.7348, 0.3987], ["O", 0.3869, 0.0215, 0.4452], ["O", 0.1545, 0.8239, 0.4796], ["O", 0.6533, 0.2357, 0.247], ["O", 0.7597, 0.4582, 0.5735], ["O", 0.2214, 0.3107, 0.8208], ["O", 0.4126, 0.6462, 0.7025], ["O", 0.924, 0.0324, 0.3708], ["O", 0.8764, 0.177, 0.3001], ["O", 0.9426, 0.4532, 0.2486], ["O", 0.7105, 0.1723, 0.8148], ["Ta", 0.9536, 0.4558, 0.7321], ["O", 0.4166, 0.816, 0.6109], ["O", 0.6136, 0.023, 0.6775], ["O", 0.7141, 0.0219, 0.5792], ["O", 0.7566, 0.4244, 0.8736], ["O", 0.9434, 0.7502, 0.8421], ["O", 0.5766, 0.5361, 0.4082], ["O", 0.6796, 0.891, 0.277], ["O", 0.0635, 0.2962, 0.4319], ["O", 0.9837, 0.4922, 0.5228], ["O", 0.4847, 0.9366, 0.7737], ["O", 0.5763, 0.5734, 0.6083], ["Ta", 0.7312, 0.3185, 0.4088], ["O", 0.1528, 0.5075, 0.3411], ["O", 0.6186, 0.2721, 0.4739], ["O", 0.4825, 0.0603, 0.5455], ["O", 0.2949, 0.0984, 0.7066], ["O", 0.4051, 0.6605, 0.2856], ["O", 0.8349, 0.2659, 0.7216], ["O", 0.4023, 0.3793, 0.3117], ["Ta", 0.9741, 0.8728, 0.3785], ["Ta", 0.9184, 0.1065, 0.5831], ["Ta", 0.508, 0.8384, 0.3222], ["O", 0.9398, 0.9489, 0.5604], ["O", 0.4264, 0.6371, 0.4533], ["Ta", 0.2838, 0.6707, 0.6581], ["Ta", 0.7354, 0.6135, 0.5673], ["O", 0.5905, 0.801, 0.3758], ["O", 0.1281, 0.6025, 0.6098], ["O", 0.9274, 0.1529, 0.5122], ["O", 0.3018, 0.0943, 0.8034], ["O", 0.2861, 0.8299, 0.6949], ["O", 0.3432, 0.8125, 0.3632], ["Ta", 0.0569, 0.9237, 0.513], ["O", 0.738, 0.9213, 0.4592], ["Ta", 0.3427, 0.966, 0.7489], ["O", 0.9196, 0.8553, 0.3099], ["O", 0.9283, 0.7099, 0.523], ["Ta", 0.2463, 0.2155, 0.766], ["Ta", 0.1076, 0.921, 0.8319], ["Ta", 0.2919, 0.4731, 0.3095], ["O", 0.1911, 0.8342, 0.7931], ["Ta", 0.9835, 0.3803, 0.3014], ["Ta", 0.8662, 0.0019, 0.2942], ["O", 0.0476, 0.607, 0.8993], ["O", 0.1006, 0.1875, 0.7197], ["O", 0.1338, 0.5318, 0.706], ["O", 0.8689, 0.5693, 0.7568], ["O", 0.9191, 0.2905, 0.6048], ["O", 0.6332, 0.4405, 0.6867], ["O", 0.3251, 0.5172, 0.6224], ["O", 0.0462, 0.0237, 0.7925], ["Ta", 0.9339, 0.5668, 0.8478], ["Ta", 0.3031, 0.3645, 0.5755], ["O", 0.8977, 0.5172, 0.6656], ["Ta", 0.6708, 0.0862, 0.7488], ["O", 0.8068, 0.7541, 0.4112], ["O", 0.7827, 0.9947, 0.7557], ["O", 0.1603, 0.9797, 0.9], ["Ta", 0.8121, 0.6382, 0.6955], ["Ta", 0.9349, 0.0028, 0.7215], ["O", 0.7705, 0.1688, 0.4216], ["O", 0.365, 0.2476, 0.4396], ["Ta", 0.4349, 0.1698, 0.4986], ["O", 0.6645, 0.6628, 0.5084], ["O", 0.6575, 0.6675, 0.7059], ["O", 0.1458, 0.3545, 0.2668], ["O", 0.1532, 0.5973, 0.4444], ["O", 0.2318, 0.0583, 0.5314], ["Ta", 0.0015, 0.6234, 0.4705], ["O", 0.5321, 0.1647, 0.7375], ["Ta", 0.551, 0.0076, 0.6054], ["O", 0.3839, 0.3289, 0.6411], ["O", 0.5791, 0.2922, 0.3684], ["Ta", 0.2322, 0.4797, 0.4464], ["Ta", 0.2496, 0.8769, 0.4061], ["O", 0.1258, 0.2205, 0.5906], ["H", 0.5961, 0.1096, 0.2912], ["H", 0.74, 0.3265, 0.2477], ["H", 0.6627, 0.1909, 0.2161], ["H", 0.0543, 0.1649, 0.2349], ["H", 0.7454, 0.3984, 0.9099], ["H", 0.2237, 0.0629, 0.9189], ["H", 0.7079, 0.2427, 0.8364], ["H", 0.194, 0.3776, 0.8308]]}, "definitions": "The barrier for holes is the channel's valence edge less the insulator's, and that for electrons is the insulator's conduction edge less the channel's. By our own rule, the glass's valence edge passes over one filled level for every 20 anions, which in oxides usually puts it 0.2 to 0.7 eV under the highest, and with nitrogen can put it further. Its conduction edge passes over up to as many empty levels that are spread over fewer than ten atoms.", "run_times": ["r²SCAN and HSE06 on the channel in our DFT code, 2 runs (3 to 12 atoms): 8 to 30 s each on 16 vCPUs (AMD EPYC, Intel Xeon).", "melt, quench and vibrations of the glass with PET-MAD, 6 runs (98 atoms): 900 to 1,981 s each on 4 vCPUs (AMD EPYC, Intel Xeon).", "r²SCAN relaxation of the glass in our DFT code, 6 runs (98 atoms): 135 to 507 s each on 16 vCPUs (AMD EPYC, Intel Xeon).", "levels of the glass in our DFT code, once with HSE06 and twice with dielectric-dependent PBE0, 6 runs (98 atoms): 205 to 414 s each on 16 vCPUs (AMD EPYC).", "melt and quench of the film with PET-MAD, 16 runs (117 atoms): 723 to 2,313 s each on 4 vCPUs (AMD EPYC, Intel Xeon).", "relaxation of the sheet on the film with PET-MAD and D3, 16 runs (153 atoms): 274 to 653 s each on 4 vCPUs (AMD EPYC, Intel Xeon).", "r²SCAN+rVV10 relaxation of the stack in our DFT code, 16 runs (153 atoms): 65 to 194 s each on 16 vCPUs (AMD EPYC, Intel Xeon)."]}